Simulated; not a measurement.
{"formula": "SiC", "space_group": "P3m1", "property": "infrared spectrum", "method": {"name": "r²SCAN, from the harmonic vibrations at Γ and the Born charges", "program": "our DFT code", "known_error": "In our tests of r²SCAN on 200 measured infrared and Raman lines of 41 crystals, half of the frequencies were within 1.6% and nine in ten within 7%, soft ones worst, but no intensity was compared with a measurement."}, "notes": ["By symmetry, the optical modes are 27A1 + 27E, seen in both Raman and infrared spectra.", "Only a few kinds of bond are examined in naming a mode's motion, so it may also stretch others.", "The lines are at their harmonic, transverse frequencies. Stability away from Γ wasn't calculated. Intensities are areas, averaged over directions and for a mole of the formula as it's written. A relative one has the largest as 100. Brackets give the direction of the field that is absorbed. Only the main shares of the kinetic energy are given.", "The remaining notes are on the crystal's structure and ground state.", "The gap in r²SCAN is typically 20 to 30% too narrow, by our tests."], "caution": "The crystal's structure or ground state is in some doubt; see the notes after the results.", "values": {"infrared_active_lines": 54, "strongest_line_cm-1": 800, "its_intensity_km_per_mol": 1666, "total_intensity_km_per_mol": 2583, "highest_polar_longitudinal_frequency_cm-1": 978, "lines": [{"frequency_cm-1": 69, "symmetry": "E (⊥ c)", "relative_intensity": 0, "raman_active": true, "kinetic_energy": "Si 70%, C 30%"}, {"frequency_cm-1": 69, "symmetry": "E (⊥ c)", "relative_intensity": 0, "raman_active": true, "kinetic_energy": "Si 70%, C 30%"}, {"frequency_cm-1": 126, "symmetry": "A1 (∥ c)", "relative_intensity": 0, "raman_active": true, "kinetic_energy": "Si 70%, C 30%"}, {"frequency_cm-1": 126, "symmetry": "A1 (∥ c)", "relative_intensity": 0, "raman_active": true, "kinetic_energy": "Si 70%, C 30%"}, {"frequency_cm-1": 129, "symmetry": "E (⊥ c)", "relative_intensity": 0, "raman_active": true, "kinetic_energy": "Si 71%, C 29%"}, {"frequency_cm-1": 132, "symmetry": "E (⊥ c)", "relative_intensity": 0, "raman_active": true, "kinetic_energy": "Si 71%, C 29%"}, {"frequency_cm-1": 182, "symmetry": "E (⊥ c)", "relative_intensity": 0, "raman_active": true, "kinetic_energy": "Si 72%, C 28%"}, {"frequency_cm-1": 183, "symmetry": "E (⊥ c)", "relative_intensity": 0, "raman_active": true, "kinetic_energy": "Si 72%, C 28%"}, {"frequency_cm-1": 221, "symmetry": "E (⊥ c)", "relative_intensity": 0, "raman_active": true, "kinetic_energy": "Si 73%, C 27%"}, {"frequency_cm-1": 223, "symmetry": "E (⊥ c)", "relative_intensity": 0, "raman_active": true, "kinetic_energy": "Si 73%, C 27%"}, {"frequency_cm-1": 246, "symmetry": "A1 (∥ c)", "relative_intensity": 0, "raman_active": true, "kinetic_energy": "Si 72%, C 28%"}, {"frequency_cm-1": 247, "symmetry": "A1 (∥ c)", "relative_intensity": 0, "raman_active": true, "kinetic_energy": "Si 71%, C 29%"}, {"frequency_cm-1": 248, "symmetry": "E (⊥ c)", "relative_intensity": 0, "raman_active": true, "kinetic_energy": "Si 74%, C 26%"}, {"frequency_cm-1": 252, "symmetry": "E (⊥ c)", "relative_intensity": 0, "raman_active": true, "kinetic_energy": "Si 74%, C 26%"}, {"frequency_cm-1": 266, "symmetry": "E (⊥ c)", "relative_intensity": 0, "raman_active": true, "kinetic_energy": "Si 75%, C 25%"}, {"frequency_cm-1": 266, "symmetry": "E (⊥ c)", "relative_intensity": 0, "raman_active": true, "kinetic_energy": "Si 75%, C 25%"}, {"frequency_cm-1": 272, "symmetry": "E (⊥ c)", "relative_intensity": 0, "raman_active": true, "kinetic_energy": "Si 75%, C 25%"}, {"frequency_cm-1": 358, "symmetry": "A1 (∥ c)", "relative_intensity": 0, "raman_active": true, "kinetic_energy": "Si 74%, C 26%"}, {"frequency_cm-1": 359, "symmetry": "A1 (∥ c)", "relative_intensity": 0, "raman_active": true, "kinetic_energy": "Si 74%, C 26%"}, {"frequency_cm-1": 455, "symmetry": "A1 (∥ c)", "relative_intensity": 0, "raman_active": true, "kinetic_energy": "Si 78%, C 22%"}, {"frequency_cm-1": 458, "symmetry": "A1 (∥ c)", "relative_intensity": 0, "raman_active": true, "kinetic_energy": "Si 78%, C 22%"}, {"frequency_cm-1": 535, "symmetry": "A1 (∥ c)", "relative_intensity": 0, "raman_active": true, "kinetic_energy": "Si 85%, C 15%"}, {"frequency_cm-1": 540, "symmetry": "A1 (∥ c)", "relative_intensity": 0, "raman_active": true, "kinetic_energy": "Si 84%, C 16%"}, {"frequency_cm-1": 595, "symmetry": "A1 (∥ c)", "relative_intensity": 0, "raman_active": true, "kinetic_energy": "Si 94%"}, {"frequency_cm-1": 595, "symmetry": "A1 (∥ c)", "relative_intensity": 0, "raman_active": true, "kinetic_energy": "Si 94%"}, {"frequency_cm-1": 617, "symmetry": "A1 (∥ c)", "relative_intensity": 0, "raman_active": true, "kinetic_energy": "Si 100%"}, {"frequency_cm-1": 769, "symmetry": "E (⊥ c)", "relative_intensity": 0, "raman_active": true, "kinetic_energy": "C 74%, Si 26%", "motion": "stretches Si–C"}, {"frequency_cm-1": 770, "symmetry": "E (⊥ c)", "relative_intensity": 0, "raman_active": true, "kinetic_energy": "C 74%, Si 26%", "motion": "stretches Si–C"}, {"frequency_cm-1": 770, "symmetry": "E (⊥ c)", "relative_intensity": 0, "raman_active": true, "kinetic_energy": "C 74%, Si 26%", "motion": "stretches Si–C"}, {"frequency_cm-1": 771, "symmetry": "E (⊥ c)", "relative_intensity": 0, "raman_active": true, "kinetic_energy": "C 74%, Si 26%", "motion": "stretches Si–C"}, {"frequency_cm-1": 778, "symmetry": "E (⊥ c)", "relative_intensity": 0, "raman_active": true, "kinetic_energy": "C 74%, Si 26%", "motion": "stretches Si–C"}, {"frequency_cm-1": 781, "symmetry": "E (⊥ c)", "relative_intensity": 0, "raman_active": true, "kinetic_energy": "C 74%, Si 26%", "motion": "stretches Si–C"}, {"frequency_cm-1": 782, "symmetry": "E (⊥ c)", "relative_intensity": 0, "raman_active": true, "kinetic_energy": "C 74%, Si 26%", "motion": "stretches Si–C"}, {"frequency_cm-1": 787, "symmetry": "E (⊥ c)", "relative_intensity": 0, "raman_active": true, "kinetic_energy": "C 72%, Si 28%", "motion": "stretches Si–C"}, {"frequency_cm-1": 788, "symmetry": "E (⊥ c)", "relative_intensity": 0, "raman_active": true, "kinetic_energy": "C 72%, Si 28%", "motion": "stretches Si–C"}, {"frequency_cm-1": 791, "symmetry": "A1 (∥ c)", "relative_intensity": 53, "raman_active": true, "kinetic_energy": "C 70%, Si 30%", "motion": "stretches Si–C"}, {"frequency_cm-1": 793, "symmetry": "E (⊥ c)", "relative_intensity": 0, "raman_active": true, "kinetic_energy": "C 71%, Si 29%", "motion": "stretches Si–C"}, {"frequency_cm-1": 794, "symmetry": "E (⊥ c)", "relative_intensity": 0, "raman_active": true, "kinetic_energy": "C 71%, Si 29%", "motion": "stretches Si–C"}, {"frequency_cm-1": 798, "symmetry": "E (⊥ c)", "relative_intensity": 2, "raman_active": true, "kinetic_energy": "C 70%, Si 30%", "motion": "stretches Si–C"}, {"frequency_cm-1": 798, "symmetry": "E (⊥ c)", "relative_intensity": 0, "raman_active": true, "kinetic_energy": "C 70%, Si 30%", "motion": "stretches Si–C"}, {"frequency_cm-1": 800, "symmetry": "E (⊥ c)", "relative_intensity": 100, "raman_active": true, "kinetic_energy": "C 70%, Si 30%", "motion": "stretches Si–C"}, {"frequency_cm-1": 845, "symmetry": "A1 (∥ c)", "relative_intensity": 0, "raman_active": true, "kinetic_energy": "C 100%", "motion": "stretches Si–C"}, {"frequency_cm-1": 857, "symmetry": "A1 (∥ c)", "relative_intensity": 0, "raman_active": true, "kinetic_energy": "C 94%", "motion": "stretches Si–C"}, {"frequency_cm-1": 857, "symmetry": "A1 (∥ c)", "relative_intensity": 0, "raman_active": true, "kinetic_energy": "C 94%", "motion": "stretches Si–C"}, {"frequency_cm-1": 882, "symmetry": "A1 (∥ c)", "relative_intensity": 0, "raman_active": true, "kinetic_energy": "C 84%, Si 16%", "motion": "stretches Si–C"}, {"frequency_cm-1": 885, "symmetry": "A1 (∥ c)", "relative_intensity": 0, "raman_active": true, "kinetic_energy": "C 85%, Si 15%", "motion": "stretches Si–C"}, {"frequency_cm-1": 912, "symmetry": "A1 (∥ c)", "relative_intensity": 0, "raman_active": true, "kinetic_energy": "C 78%, Si 22%", "motion": "stretches Si–C"}, {"frequency_cm-1": 914, "symmetry": "A1 (∥ c)", "relative_intensity": 0, "raman_active": true, "kinetic_energy": "C 78%, Si 22%", "motion": "stretches Si–C"}, {"frequency_cm-1": 938, "symmetry": "A1 (∥ c)", "relative_intensity": 0, "raman_active": true, "kinetic_energy": "C 74%, Si 26%", "motion": "stretches Si–C"}, {"frequency_cm-1": 940, "symmetry": "A1 (∥ c)", "relative_intensity": 0, "raman_active": true, "kinetic_energy": "C 74%, Si 26%", "motion": "stretches Si–C"}, {"frequency_cm-1": 956, "symmetry": "A1 (∥ c)", "relative_intensity": 0, "raman_active": true, "kinetic_energy": "C 72%, Si 28%", "motion": "stretches Si–C"}, {"frequency_cm-1": 960, "symmetry": "A1 (∥ c)", "relative_intensity": 0, "raman_active": true, "kinetic_energy": "C 72%, Si 28%", "motion": "stretches Si–C"}, {"frequency_cm-1": 970, "symmetry": "A1 (∥ c)", "relative_intensity": 0, "raman_active": true, "kinetic_energy": "C 70%, Si 30%", "motion": "stretches Si–C"}, {"frequency_cm-1": 970, "symmetry": "A1 (∥ c)", "relative_intensity": 0, "raman_active": true, "kinetic_energy": "C 70%, Si 30%", "motion": "stretches Si–C"}]}, "measured": ["Measured on SiC (3C, F-43m): zone-centre LO phonon 972 cm⁻¹ (bulk value).", "Measured on SiC (phase not stated): zone-centre LO phonon 969.66 cm⁻¹.", "Measured on SiC (phase not stated): zone-centre LO phonon 950 cm⁻¹."], "structure": {"cell": {"a": 3.079, "c": 35.243}, "sites": [["Si", "1a", 0, 0, 0], ["Si", "1a", 0, 0, 0.143], ["Si", "1a", 0, 0, 0.3572], ["Si", "1a", 0, 0, 0.5714], ["Si", "1a", 0, 0, 0.7143], ["Si", "1b", "1/3", "2/3", 0.0715], ["Si", "1b", "1/3", "2/3", 0.2857], ["Si", "1b", "1/3", "2/3", 0.4286], ["Si", "1b", "1/3", "2/3", 0.6429], ["Si", "1b", "1/3", "2/3", 0.8572], ["Si", "1c", "2/3", "1/3", 0.2143], ["Si", "1c", "2/3", "1/3", 0.5], ["Si", "1c", "2/3", "1/3", 0.7857], ["Si", "1c", "2/3", "1/3", 0.9286], ["C", "1a", 0, 0, 0.0536], ["C", "1a", 0, 0, 0.1965], ["C", "1a", 0, 0, 0.4109], ["C", "1a", 0, 0, 0.6249], ["C", "1a", 0, 0, 0.7679], ["C", "1b", "1/3", "2/3", 0.1252], ["C", "1b", "1/3", "2/3", 0.3392], ["C", "1b", "1/3", "2/3", 0.4822], ["C", "1b", "1/3", "2/3", 0.6966], ["C", "1b", "1/3", "2/3", 0.9109], ["C", "1c", "2/3", "1/3", 0.2679], ["C", "1c", "2/3", "1/3", 0.5536], ["C", "1c", "2/3", "1/3", 0.8392], ["C", "1c", "2/3", "1/3", 0.9822]], "relaxed_in": "r²SCAN", "starting_structure": "a measured one from the Crystallography Open Database"}, "ground_state": {"method": "r²SCAN", "program": "our DFT code", "energy_above_hull_meV_per_atom": 0, "magnetic_order": "none"}, "notes_on_the_results": {"notes": ["The Born charges, as means over directions and each element's atoms, are 2.73 for Si and −2.73 for C.", "The remaining notes are on the crystal's structure and ground state.", "Another structure of this formula is level with the crystal within the error of its estimate. The estimate rests on a stored DFT result in VASP's r²SCAN, shifted by a fit to the scale of our DFT code's r²SCAN. Only the shift depends on a structure that a learned potential relaxed."]}, "run_times": {"this_property": ["Our DFT code, r²SCAN DFPT Γ-point phonons, permittivity and Born charges with their ground state (28 atoms, 64 k-points, further k-points of its own for the field's response): 78 s on 16 vCPUs (AMD EPYC)."]}}